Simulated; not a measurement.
{"material": "Bi(0001) on BaWO₄(001) (scheelite structure)", "family": "metal films on oxides and halides", "design": {"metal": "Bi(0001)", "substrate": "BaWO4(001)"}, "interface": "Bi(0001) on BaWO₄(001) (scheelite structure)", "metal_structure": "α-arsenic", "model": "A clean film on a clean face, at 0 K. It is strained to a common cell with at least six of its atoms to a layer, and never to a smaller one or a multiple of that, even where the two lattices match, so it usually meets the face at many different sites. The work of adhesion is the work to part them, or twice the metal's surface energy if that is less. The contact angle follows from it by the Young–Dupré equation.", "method": "r²SCAN+rVV10 with PAW at 450 eV, in the DFT code. The learned potential PET-MAD searched for the face's reconstruction and the film's placing, and DFT relaxed the lowest that it found, with the ceramic's lower half held and the film's outer layers rigid. There is no dipole correction. Each material's crystal and surface energy, and an insulator's band edges, were calculated once beforehand, and aren't among this design's timed runs.", "check_against_measurements": {"summary": "The work of adhesion was compared with published wetting, mostly read at second hand (Harding 1970, Ogino 1973, Li 1992, Gladkikh 2015, and others). Nearly all is of liquid drops, whose works were divided by 0.78, the median ratio of the liquids' measured tensions to the calculated surface energies. On 46 pairs, changes were 0.73 J/m² off, against 0.84 for predicting none, but changes of substrate alone were no better than predicting none, and Fe, Co and Ni on silica came out about 1 J/m² too low. So the least change is supported only for a change of metal. A single contact angle, fitted to all pairs, does better, at 0.60. Pairs that reacted in the laboratory were left out, though some are allowed here, such as Ti on MgO. The angle was not scored, and the height and the barrier are unchecked. Three pairs that were found later, on Y₂O₃ and BaTiO₃, were missed by 0.4 to 0.6 J/m², and leave those figures nearly as they are. Only 16 of the listed crystals were compared, so the rest are unchecked, as are films of Sb, Bi and compounds.", "properties": {"work of adhesion": {"bar": "missed, with an error in a change of 0.73 J/m² where at most 0.45 was allowed, and 73% of signs right where 80% were needed", "least_change_taken_as_resolved": "0.8 J/m²"}}, "failed": {"a work of adhesion's change between two substrates": "an error in a change of 0.68 J/m², against a bar of 0.45 and 0.60 for predicting no change"}}, "warnings": ["To fit the cell, the film is strained by over 7% in one direction, far more than a thick film would hold. The work to part is that strained film's, while the metal's surface energy, which sets the contact angle and caps the work of adhesion, is the unstrained one.", "There is no Hubbard U, and no spin unless the metal is a magnet, so electrons that pass to the oxide's cations are poorly described.", "There is no spin–orbit coupling, which weakens the bonds of metallic bismuth, and lowers the conduction edge of a compound of lead or bismuth."], "work_of_adhesion_J_per_m2": 0.28, "work_to_part_J_per_m2": 0.28, "work_to_part_before_sides_relax_J_per_m2": 0.28, "work_to_part_by_PET_MAD_J_per_m2": 0.14, "given_back_as_sides_relax_J_per_m2": {"film": 0.0, "ceramic": 0.0}, "contact_angle_degrees": 96, "metal_surface_energy_J_per_m2": 0.31, "ceramic_surface_energy_mean_of_both_faces_J_per_m2": 0.58, "first_layer_above_highest_ceramic_atom_angstrom": 2.84, "first_layer_to_nearest_ceramic_atom": {"Bi–O": {"least_angstrom": 3.22, "mean_angstrom": 3.6, "film_atoms": 7, "film_atoms_near_the_least": 4, "near_means_within_angstrom": 0.35}, "Bi–Ba": {"least_angstrom": 3.84, "mean_angstrom": 4.36, "film_atoms": 7, "film_atoms_near_the_least": 3, "near_means_within_angstrom": 0.35}, "Bi–W": {"least_angstrom": 4.0, "mean_angstrom": 4.52, "film_atoms": 7, "film_atoms_near_the_least": 4, "near_means_within_angstrom": 0.35}}, "in_the_top_angstrom_of_a_cell_of_the_bare_face": "2 O and 1 Ba", "area_angstrom2": 126.1, "film_principal_strains": [0.0841, -0.0611], "angle_as_laid_between_film_shortest_in_plane_bond_and_face_shortest_repeat_degrees": 9.5, "k_mesh": [3, 2, 1], "electron_barrier_with_HSE06_edges_eV": 2.55, "ceramic_HSE06_gap_on_its_mesh_eV": 6.33, "barrier_range_over_the_middle_atoms_eV": 0.17, "barrier_definition": "The bulk's HSE06 conduction edge, lined up on the electrostatic potential at the slab's middle atoms, less the slab's r²SCAN+rVV10 Fermi level. The range is the span of those atoms' line-ups. That span is between single sites of a thin, relaxed slab, and isn't the mean's error. In 173 test designs the innermost atoms alone moved the mean by at most about 0.25 eV.", "bulk_HSE06_and_r2SCAN_edges_seconds_on_16_CPUs": 168, "crystals": ["BaWO₄ is indexed in I41/a, with a = 5.615 Å, c = 12.570 Å, as DFT relaxed it. It started from the Materials Project's entry mp-19048, which PET-MAD relaxed first.", "Bi is indexed in R-3m, with a = 4.521 Å, c = 12.034 Å, as DFT relaxed it. It started from the Crystallography Open Database's entry 9009658, which PET-MAD relaxed first."], "structure_relaxed_by_PET_MAD": {"cell_angstrom": [[-11.23, 0.0, 0.0], [-5.615, -11.23, 0.0], [0.0, 0.0, 34.979]], "elements": ["O", "O", "O", "O", "O", "O", "O", "O", "Ba", "Ba", "Ba", "Ba", "W", "W", "W", "W", "O", "O", "O", "O", "O", "O", "O", "O", "O", "O", "O", "O", "O", "O", "O", "O", "Ba", "Ba", "Ba", "Ba", "W", "W", "W", "W", "O", "O", "O", "O", "O", "O", "O", "O", "O", "O", "O", "O", "O", "O", "O", "O", "Ba", "Ba", "Ba", "Ba", "W", "W", "W", "W", "O", "O", "O", "O", "O", "O", "O", "O", "O", "O", "O", "O", "O", "O", "O", "O", "Ba", "Ba", "Ba", "Ba", "W", "W", "W", "W", "O", "O", "O", "O", "O", "O", "O", "O", "Bi", "Bi", "Bi", "Bi", "Bi", "Bi", "Bi", "Bi", "Bi", "Bi", "Bi", "Bi", "Bi", "Bi", "Bi", "Bi", "Bi", "Bi", "Bi", "Bi", "Bi", "Bi", "Bi", "Bi", "Bi", "Bi", "Bi", "Bi", "Bi", "Bi", "Bi", "Bi", "Bi", "Bi", "Bi", "Bi", "Bi", "Bi", "Bi", "Bi", "Bi", "Bi"], "positions_angstrom": [[-6.413, -4.006, 5.5], [-12.028, -4.006, 5.5], [-6.413, -9.62, 5.5], [-12.028, -9.62, 5.5], [-10.434, -1.598, 5.501], [-4.819, -1.598, 5.501], [-10.434, -7.213, 5.501], [-4.819, -7.213, 5.501], [-8.418, -5.615, 6.404], [-14.033, -5.615, 6.404], [-2.804, -0.0, 6.404], [-8.418, -0.0, 6.404], [-11.227, -2.805, 6.517], [-5.612, -2.805, 6.517], [-11.227, -8.419, 6.517], [-5.612, -8.419, 6.517], [-6.909, -1.979, 7.463], [-1.294, -1.979, 7.463], [-6.909, -7.593, 7.463], [-12.524, -7.593, 7.463], [-9.925, -3.633, 7.453], [-4.311, -3.633, 7.453], [-9.925, -9.248, 7.453], [-15.54, -9.248, 7.453], [-6.904, -4.873, 8.534], [-12.518, -4.873, 8.534], [-6.904, -10.488, 8.534], [-12.518, -10.488, 8.534], [-9.934, -0.74, 8.536], [-4.32, -0.74, 8.536], [-9.934, -6.354, 8.536], [-4.32, -6.354, 8.536], [-8.422, -2.808, 9.549], [-2.807, -2.808, 9.549], [-8.422, -8.423, 9.549], [-14.036, -8.423, 9.549], [-11.228, -5.615, 9.524], [-5.613, -5.615, 9.524], [-5.613, -0.0, 9.524], [-11.228, -0.0, 9.524], [-10.511, -4.324, 10.527], [-4.896, -4.324, 10.527], [-10.511, -9.938, 10.527], [-16.126, -9.938, 10.527], [-6.333, -1.291, 10.527], [-0.719, -1.291, 10.527], [-6.333, -6.906, 10.527], [-11.948, -6.906, 10.527], [-9.131, -1.277, 11.764], [-3.508, -1.289, 11.771], [-9.126, -6.898, 11.76], [-3.518, -6.892, 11.764], [-7.713, -4.33, 11.764], [-13.326, -4.331, 11.768], [-7.709, -9.952, 11.77], [-13.336, -9.937, 11.771], [-11.222, -2.804, 12.692], [-5.616, -2.81, 12.693], [-11.224, -8.423, 12.688], [-5.615, -8.426, 12.693], [-8.418, -5.616, 12.768], [-14.034, -5.614, 12.773], [-2.801, -0.005, 12.778], [-8.422, 0.003, 12.775], [-9.716, -4.872, 13.75], [-4.098, -4.868, 13.761], [-9.716, -10.486, 13.753], [-15.331, -10.489, 13.769], [-7.117, -0.739, 13.748], [-1.503, -0.741, 13.77], [-7.116, -6.353, 13.751], [-12.735, -6.363, 13.753], [-9.73, -2.009, 14.868], [-4.1, -2.002, 14.843], [-9.716, -7.618, 14.842], [-4.112, -7.62, 14.847], [-7.109, -3.603, 14.876], [-12.716, -3.615, 14.846], [-7.1, -9.221, 14.881], [-12.72, -9.22, 14.861], [-11.203, -5.621, 15.864], [-5.619, -5.619, 15.875], [-11.225, -11.236, 15.865], [-16.832, -11.229, 15.898], [-8.421, -2.803, 15.813], [-2.796, -2.811, 15.778], [-8.421, -8.418, 15.802], [-14.031, -8.412, 15.787], [-7.654, -1.573, 16.83], [-2.021, -1.611, 16.829], [-7.659, -7.195, 16.83], [-13.27, -7.184, 16.815], [-9.202, -4.015, 16.844], [-3.569, -4.025, 16.815], [-9.212, -9.632, 16.824], [-14.806, -9.61, 16.841], [-14.598, -8.016, 19.647], [-18.572, -9.628, 19.588], [-19.404, -14.411, 19.649], [-22.593, -11.22, 19.713], [-23.397, -16.027, 19.645], [-26.625, -12.826, 19.624], [-21.796, -6.403, 19.67], [-20.892, -16.58, 21.227], [-19.267, -6.986, 21.172], [-20.051, -11.75, 21.217], [-23.327, -8.546, 21.228], [-24.133, -13.394, 21.2], [-16.087, -10.197, 21.218], [-28.119, -14.975, 21.225], [-12.609, -6.313, 23.855], [-16.62, -7.917, 23.855], [-17.422, -12.73, 23.855], [-20.63, -9.522, 23.855], [-21.432, -14.334, 23.855], [-24.641, -11.126, 23.855], [-25.443, -15.938, 23.855], [-14.213, -8.452, 25.468], [-18.224, -10.056, 25.468], [-19.026, -14.869, 25.468], [-22.234, -11.661, 25.468], [-23.037, -16.473, 25.468], [-26.245, -13.265, 25.468], [-21.432, -6.848, 25.468], [-20.63, -17.008, 27.866], [-19.026, -7.383, 27.866], [-19.828, -12.195, 27.866], [-23.037, -8.987, 27.866], [-23.839, -13.8, 27.866], [-15.818, -10.591, 27.866], [-27.849, -15.404, 27.866], [-12.609, -6.313, 29.479], [-16.62, -7.917, 29.479], [-17.422, -12.73, 29.479], [-20.63, -9.522, 29.479], [-21.432, -14.334, 29.479], [-24.641, -11.126, 29.479], [-25.443, -15.938, 29.479]]}, "structure_relaxed_by_DFT": {"cell_angstrom": [[-11.23, 0.0, 0.0], [-5.615, -11.23, 0.0], [0.0, 0.0, 34.979]], "elements": ["O", "O", "O", "O", "O", "O", "O", "O", "Ba", "Ba", "Ba", "Ba", "W", "W", "W", "W", "O", "O", "O", "O", "O", "O", "O", "O", "O", "O", "O", "O", "O", "O", "O", "O", "Ba", "Ba", "Ba", "Ba", "W", "W", "W", "W", "O", "O", "O", "O", "O", "O", "O", "O", "O", "O", "O", "O", "O", "O", "O", "O", "Ba", "Ba", "Ba", "Ba", "W", "W", "W", "W", "O", "O", "O", "O", "O", "O", "O", "O", "O", "O", "O", "O", "O", "O", "O", "O", "Ba", "Ba", "Ba", "Ba", "W", "W", "W", "W", "O", "O", "O", "O", "O", "O", "O", "O", "Bi", "Bi", "Bi", "Bi", "Bi", "Bi", "Bi", "Bi", "Bi", "Bi", "Bi", "Bi", "Bi", "Bi", "Bi", "Bi", "Bi", "Bi", "Bi", "Bi", "Bi", "Bi", "Bi", "Bi", "Bi", "Bi", "Bi", "Bi", "Bi", "Bi", "Bi", "Bi", "Bi", "Bi", "Bi", "Bi", "Bi", "Bi", "Bi", "Bi", "Bi", "Bi"], "positions_angstrom": [[-6.413, -4.006, 5.5], [-12.028, -4.006, 5.5], [-6.413, -9.62, 5.5], [-12.028, -9.62, 5.5], [-10.434, -1.598, 5.501], [-4.819, -1.598, 5.501], [-10.434, -7.213, 5.501], [-4.819, -7.213, 5.501], [-8.418, -5.615, 6.404], [-14.033, -5.615, 6.404], [-2.804, -0.0, 6.404], [-8.418, -0.0, 6.404], [-11.227, -2.805, 6.517], [-5.612, -2.805, 6.517], [-11.227, -8.419, 6.517], [-5.612, -8.419, 6.517], [-6.909, -1.979, 7.463], [-1.294, -1.979, 7.463], [-6.909, -7.593, 7.463], [-12.524, -7.593, 7.463], [-9.925, -3.633, 7.453], [-4.311, -3.633, 7.453], [-9.925, -9.248, 7.453], [-15.54, -9.248, 7.453], [-6.904, -4.873, 8.534], [-12.518, -4.873, 8.534], [-6.904, -10.488, 8.534], [-12.518, -10.488, 8.534], [-9.934, -0.74, 8.536], [-4.32, -0.74, 8.536], [-9.934, -6.354, 8.536], [-4.32, -6.354, 8.536], [-8.422, -2.808, 9.549], [-2.807, -2.808, 9.549], [-8.422, -8.423, 9.549], [-14.036, -8.423, 9.549], [-11.228, -5.615, 9.524], [-5.613, -5.615, 9.524], [-5.613, -0.0, 9.524], [-11.228, -0.0, 9.524], [-10.511, -4.324, 10.527], [-4.896, -4.324, 10.527], [-10.511, -9.938, 10.527], [-16.126, -9.938, 10.527], [-6.333, -1.291, 10.527], [-0.719, -1.291, 10.527], [-6.333, -6.906, 10.527], [-11.948, -6.906, 10.527], [-9.137, -1.266, 11.73], [-3.521, -1.275, 11.735], [-9.132, -6.888, 11.73], [-3.527, -6.883, 11.732], [-7.711, -4.343, 11.728], [-13.313, -4.35, 11.729], [-7.703, -9.968, 11.732], [-13.322, -9.952, 11.731], [-11.218, -2.802, 12.686], [-5.622, -2.813, 12.683], [-11.22, -8.418, 12.683], [-5.621, -8.429, 12.687], [-8.42, -5.616, 12.752], [-14.034, -5.615, 12.753], [-2.804, -0.006, 12.758], [-8.421, 0.004, 12.752], [-9.716, -4.863, 13.731], [-4.096, -4.854, 13.733], [-9.711, -10.467, 13.729], [-15.33, -10.481, 13.741], [-7.126, -0.755, 13.724], [-1.506, -0.753, 13.742], [-7.117, -6.362, 13.727], [-12.744, -6.377, 13.735], [-9.722, -1.996, 14.819], [-4.093, -1.963, 14.747], [-9.708, -7.586, 14.788], [-4.104, -7.603, 14.774], [-7.125, -3.632, 14.804], [-12.734, -3.635, 14.765], [-7.126, -9.246, 14.811], [-12.73, -9.248, 14.769], [-11.216, -5.604, 15.867], [-5.621, -5.627, 15.869], [-11.229, -11.233, 15.854], [-16.839, -11.227, 15.892], [-8.417, -2.812, 15.759], [-2.807, -2.802, 15.69], [-8.428, -8.42, 15.747], [-14.026, -8.42, 15.707], [-7.623, -1.602, 16.773], [-2.024, -1.62, 16.746], [-7.638, -7.226, 16.78], [-13.246, -7.214, 16.74], [-9.196, -4.014, 16.795], [-3.608, -3.998, 16.718], [-9.239, -9.616, 16.767], [-14.801, -9.616, 16.754], [-14.563, -8.053, 19.656], [-18.5, -9.694, 19.587], [-19.34, -14.499, 19.653], [-22.538, -11.263, 19.693], [-23.331, -16.076, 19.637], [-26.576, -12.843, 19.604], [-21.74, -6.444, 19.644], [-20.843, -16.644, 21.272], [-19.212, -7.039, 21.172], [-19.999, -11.822, 21.225], [-23.264, -8.583, 21.226], [-24.079, -13.43, 21.199], [-16.034, -10.241, 21.26], [-28.043, -15.013, 21.233], [-12.636, -6.284, 23.74], [-16.647, -7.888, 23.74], [-17.449, -12.701, 23.74], [-20.657, -9.492, 23.74], [-21.459, -14.305, 23.74], [-24.668, -11.097, 23.74], [-25.47, -15.909, 23.74], [-14.24, -8.423, 25.353], [-18.251, -10.027, 25.353], [-19.053, -14.84, 25.353], [-22.262, -11.631, 25.353], [-23.064, -16.444, 25.353], [-26.272, -13.236, 25.353], [-21.46, -6.819, 25.353], [-20.657, -16.979, 27.751], [-19.053, -7.353, 27.751], [-19.855, -12.166, 27.751], [-23.064, -8.958, 27.751], [-23.866, -13.77, 27.751], [-15.845, -10.562, 27.751], [-27.876, -15.374, 27.751], [-12.636, -6.284, 29.364], [-16.647, -7.888, 29.364], [-17.449, -12.701, 29.364], [-20.657, -9.492, 29.364], [-21.459, -14.305, 29.364], [-24.668, -11.097, 29.364], [-25.47, -15.909, 29.364]]}, "run_times": ["search of a film's placings with PET-MAD (138 atoms): 144 s on 16 vCPUs (AMD EPYC).", "r²SCAN+rVV10 relaxation of a slab, 5 runs (42 to 138 atoms): 35 to 420 s each on 16 vCPUs (AMD EPYC, Intel Xeon).", "r²SCAN+rVV10 levels of a slab (138 atoms): 148 s on 16 vCPUs (AMD EPYC)."]}